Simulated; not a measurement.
{"series": "NiCp2* → Ni(cyclo[CCHCHCHCH])(Cp)* + H* (Cp is cyclopentadienyl, C5H5), on the clean faces of conductors", "what_changes": "the face", "about": "These values are gathered from the members' own records, and the series may have further members that aren't given here. A pair of members is compared in the methods that have both. The methods disagree on it if two put it in opposite orders, each by more than any stated margin, and it's otherwise too close to tell if one is within that margin. Signs are counted likewise. A percentage is null where the mean size is within the margin. Agreement between methods doesn't show that they're right.", "quantities": [{"quantity": "the reaction's energy, in eV"}, {"quantity": "the barrier, as the rise from the reactants to the highest of them, the top and the products, in eV", "methods_and_checks": ["Plane-wave PAW DFT. rev-vdW-DF2 made the structures and vibrations, from starts that learned potentials proposed, and r²SCAN+rVV10, optB88-vdW and RPBE are single points on those structures. optB88-vdW is close kin to rev-vdW-DF2, so their agreement shows little, and RPBE has no dispersion, so it binds large fragments too weakly. A star marks what is adsorbed. Each fragment is alone in its cell on a clean face, where a film that grows is crowded and rough. Energies are electronic, with no zero-point energy unless they say so. Against 15 barriers of small molecules on Ru, Rh, Ir and NiAl, derived from measurements (three are those of functionals that match molecular beams, one of them RPBE), the mean absolute error was 0.41 eV (46% of the mean size) in rev-vdW-DF2, 0.50 (55%) in r²SCAN+rVV10, 0.35 (39%) in optB88-vdW and 0.16 (18%) in RPBE. On average rev-vdW-DF2 put the 7 from the gas 0.56 eV (77%) too low, the 5 splittings on the surface 0.29 eV (31%) too low and the 3 recombinations 0.28 eV (22%) too high. In rev-vdW-DF2, 29 differences between them of over 0.2 eV (0.87 on average) were 58% off, and 86% had the right sign. So rev-vdW-DF2 missed our pass mark (0.2 eV and 25%, with differences under 50% off and 85% right in sign). RPBE met it. Trends between faces are barely tested. No measured case had a halogen, a precursor or a large ligand, or was on Mo or a silicide. In all 26 whole reactions that were checked against tabulated enthalpies (of metal halides, carbonyls and RuO₄), all four methods put the way from the gaseous precursor to the film too far uphill, by a mean 1.6 to 1.9 eV a molecule (47% to 57% of the mean size). Their spread doesn't show this error, and how it's shared among the steps is unknown."], "members": [{"member": "Ni(111)", "note": "NiCp2* is taken as it lands from the gas, with no full bond from its Ni to the slab. A form with one may be much lower, and may be the one in which it lands on another face. Ni(cyclo[CCHCHCHCH])(Cp)* has a ring that lies on the slab, and holds its Ni by only one carbon, so it's well on the way to splitting.", "rev-vdW-DF2": 0.82, "r²SCAN+rVV10": 0.91, "optB88-vdW": 0.93}, {"member": "NiSi(010)", "note": "NiCp2* is taken as it lands from the gas, with no full bond from its Ni to the slab. A form with one may be much lower, and may be the one in which it lands on another face. Ni(cyclo[CCHCHCHCH])(Cp)* has a ring that lies on the slab, and holds its Ni by only one carbon, so it's well on the way to splitting. ", "rev-vdW-DF2": 0.87, "r²SCAN+rVV10": 0.93, "optB88-vdW": 0.87}, {"member": "NiSi(111)", "note": "NiCp2* is taken as it lands from the gas, with no full bond from its Ni to the slab. A form with one may be much lower, and may be the one in which it lands on another face.", "rev-vdW-DF2": 0.97, "r²SCAN+rVV10": 0.92, "optB88-vdW": 0.99}, {"member": "NiSi₂(111)", "note": "NiCp2* is taken as it lands from the gas, with no full bond from its Ni to the slab. A form with one may be much lower, and may be the one in which it lands on another face.", "rev-vdW-DF2": 1.1, "r²SCAN+rVV10": 0.95, "optB88-vdW": 1.1}, {"member": "Ni₂Al₃(10-11)", "note": "NiCp2* is taken as it lands from the gas, with no full bond from its Ni to the slab. A form with one may be much lower, and may be the one in which it lands on another face.", "r²SCAN+rVV10": 1.42, "optB88-vdW": 1.33}, {"member": "δ-Ni₂Si(100)", "note": "NiCp2* is taken as it lands from the gas, with no full bond from its Ni to the slab. A form with one may be much lower, and may be the one in which it lands on another face. Ni(cyclo[CCHCHCHCH])(Cp)* has a ring that lies on the slab, and holds its Ni by only one carbon, so it's well on the way to splitting.", "rev-vdW-DF2": 0.97, "r²SCAN+rVV10": 1.0, "optB88-vdW": 1.02}]}]}